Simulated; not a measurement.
{"formula": "Sc3RuC4", "space_group": "C2/m", "property": "optical response and colour of a metal", "method": {"name": "r²SCAN", "program": "dft", "known_error": "In our tests on 21 metals, its reflectance near 633 nm missed the measured one by 4 percentage points in the median, but by 19 to 28 in copper, TiN and AuAl₂, and in an earlier test by 38 in VN."}, "notes": ["The spectrum is that of independent particles, without local fields or spin–orbit coupling. The free electrons' damping isn't calculated, but taken as 0.1 eV. The transitions between bands are smeared by 0.1 eV, and their lifetimes, which would smooth peaks and dips, are left out.", "A reflectance is a flat surface's at normal incidence, and the colour is that of its mirror reflection in daylight. They and ε are means over polarisations. The film is free-standing and has that mean ε, and the sunlight is AM1.5G. The sphere is far smaller than the wavelength, and a value for a range is a mean over photon energy.", "The lowest plasmon is taken as the first energy at which ε₁ rises through zero with an ε₂ under 2, or under 5 if that zero is sharp. The strongest peak of energy loss can lie far higher. Over 8 eV ε₁ often grazes zero, so the plasmon can be many eV wide, and another zero could have counted. Its energy hasn't been tested against measurement."], "structure": {"cell": {"a": 12.803, "b": 4.471, "c": 6.678, "beta": 105.13}, "sites": [["Sc", "2a", 0, 0, 0], ["Sc", "2c", 0, 0, 0.5], ["Sc", "4i", 0.3094, 0, 0.4045], ["Sc", "4i", 0.3113, 0, 0.9061], ["Ru", "4i", 0.4997, 0, 0.2641], ["C", "8j", 0.1285, 0.1596, 0.315], ["C", "8j", 0.1294, 0.1592, 0.8138]], "relaxed_in": "r²SCAN", "starting_structure": "a measured one from the Crystallography Open Database"}, "values": {"unscreened_plasma_energy_of_free_electrons_eV": 2.76, "least_unscreened_plasma_energy_over_polarisations_eV": 1.81, "polarisation_of_plasmon_and_onset": "in the direction in which the crystal conducts best", "lowest_plasmon_eV": 10.81, "interband_onset_eV": null, "reflectance_percent": {"450 nm": 43, "550 nm": 45, "633 nm": 44, "650 nm": 44}, "permittivity_at_633_nm": {"ε1": 8.6, "ε2": 15}, "interband_ε2": {"0.5 eV": 9.9, "0.75 eV": 12, "1 eV": 11, "1.25 eV": 23, "1.5 eV": 20, "2 eV": 15, "3 eV": 14, "5 eV": 7.9}, "colour_CIELAB": {"L*": 72, "a*": 0, "b*": 1, "C*": 1}, "sunlight_absorbed_by_an_opaque_piece_percent": 54, "daylight_through_a_10_nm_film_percent": 28, "width_of_hyperbolic_range_eV": 0.12, "absorption_of_a_small_sphere_in_water_um2_per_um3": {"400 to 700 nm": 13, "700 to 1350 nm": 4.7}, "mean_interband_ε2_from_800_to_2500_nm": 15}, "ground_state": {"method": "r²SCAN", "program": "dft", "energy_above_hull_meV_per_atom": 0, "magnetic_order": "none"}, "notes_on_the_results": {"notes": ["The free electrons' plasma energy is 2.76 eV (3.9 along b, 2.2 at 6° from c and 1.8 nearly perpendicular to the bc plane). The plasmon is given for light polarised in the direction in which the crystal conducts best. That polarisation's ε₁ first rises through zero at 0.91 eV, but with an ε₂ of 16 that is too damped to count as a plasmon. The lowest zero that is sharp, or has little loss, is the plasmon at 10.81 eV.", "Up to 8 eV, the mean ε₂ of the transitions between bands has a local peak of 23 at 1.3 eV. For light polarised in the direction in which the crystal conducts best, the ε₂ of the transitions between bands is already over 1 at 0.3 eV, the lowest energy that is looked at, so no onset is given. A clear window, in which it stays under 1 just above the plasmon, is looked for only where the plasmon lies under 5 eV.", "At 633 nm, by axis, ε is 0.80 + 12i along c, 10 + 8.9i perpendicular to the bc plane and 15 + 23i along b. Depending on the polarisation, the reflectance runs from 36 to 51%, a contrast of 16 points by the unrounded values.", "The absorption of a small sphere of it in water has no strong, clear peak between 0.5 and 5 eV, but rises to 48 μm² per μm³ by 5 eV. The sphere's plasmon needs ε₁ near −3.5 and a small ε₂.", "From 0.51 eV to 0.63 eV the crystal is hyperbolic: ε₁ is negative for one polarisation and positive for another, and in both larger in size than ε₂. The loss matters least at 0.56 eV, where ε is −32 + 22i along b and 11 + 7.8i nearly perpendicular to the bc plane. Its lower end is set by the positive ε₁, and just beyond it ε is 7.8 + 8.2i nearly perpendicular to the bc plane. Its upper end is set by the negative ε₁, and just beyond it ε is −16 + 18i along b."]}, "run_times": {"this_property": ["r²SCAN single point with independent-particle optics (16 atoms, 360 k-points, 101 empty bands): 31 min on 16 vCPUs (AMD EPYC)."]}}